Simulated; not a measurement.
{"formula": "Ba3Pd4Sn2", "space_group": "C2/m", "property": "electric field gradients and quadrupole couplings", "method": {"name": "r²SCAN", "program": "our DFT code", "known_error": "In our tests on 74 crystals, 83 quadrupole couplings of various elements lay typically 10% from the measured ones, and within 25% four times in five, though small ones can be far off."}, "notes": ["The gradients are for atoms at rest. Vzz is the tensor's principal value of largest size. A coupling is the size of eQVzz/h, for the isotope's tabulated quadrupole moment Q (Stone, IAEA, INDC(NDS)-0833, 2021). A site's number counts its element's sites in the structure's order.", "Spin–orbit coupling is left out, which can move the gradients at and beside Sn. In our tests it moved some heavy elements' by next to nothing, and Bi's in Bi₂Se₃ by over half."], "caution": "Some of these results are doubtful; see the notes after them.", "values": {"sites": {"Ba1": {"Vzz_1e21_V_per_m2": -15.4, "asymmetry": 0.35, "Vzz_axis": "towards a neighbouring Pd", "isotope": "137Ba", "quadrupole_coupling_size_MHz": 88.0, "highest_NQR_line_MHz": 44.9}, "Ba2": {"Vzz_1e21_V_per_m2": -9.02, "asymmetry": 0.74, "Vzz_axis": "at 24° to its shortest bond (to Pd)", "isotope": "137Ba", "quadrupole_coupling_size_MHz": 51.5, "highest_NQR_line_MHz": 28.0}, "Pd1": {"Vzz_1e21_V_per_m2": 11.0, "asymmetry": 0.6, "isotope": "105Pd", "quadrupole_coupling_size_MHz": 176, "highest_NQR_line_MHz": 49.8}, "Pd2": {"Vzz_1e21_V_per_m2": 9.64, "asymmetry": 0.26, "isotope": "105Pd", "quadrupole_coupling_size_MHz": 154, "highest_NQR_line_MHz": 45.5}, "Sn": {"Vzz_1e21_V_per_m2": 4.27, "asymmetry": 0.12}}}, "structure": {"cell": {"a": 11.664, "b": 4.693, "c": 9.156, "beta": 101.25}, "sites": [["Ba", "2a", 0, 0, 0], ["Ba", "4i", 0.3751, 0, 0.6139], ["Pd", "4i", 0.0856, 0, 0.6408], ["Pd", "4i", 0.2594, 0, 0.9141], ["Sn", "4i", 0.321, 0, 0.2145]], "relaxed_in": "r²SCAN", "starting_structure": "a calculated one from the Alexandria database"}, "ground_state": {"method": "r²SCAN", "program": "our DFT code", "energy_above_hull_meV_per_atom": 46, "magnetic_order": "none"}, "notes_on_the_results": {"notes": ["The gradient at Pd1 and Pd2 is what is left of large parts that cancel. In our repeats of gradients over 0.3 × 10²¹ V/m² that passed our other checks, our DFT code's and VASP's sizes differed by over a quarter at 3 of 36 sites of Pd and 12 of 55 of Pt.", "At Pd1, Pd2 and Sn, a coarser mesh of k-points may change the gradient by up to a quarter, or by 0.04 × 10²¹ V/m² where it is small."]}, "run_times": {"this_property": ["Our DFT code, r²SCAN single point with electric field gradients, 2 runs (9 atoms): 20 s (784 k-points) and 41 s (1,620 k-points) on 16 vCPUs (AMD EPYC)."]}}